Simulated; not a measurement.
{"material": "amorphous SiO₂/largely crystalline HfO₂ with an oxide layer of 75% Sr and 25% Tc", "family": "dipole layers between amorphous silica and largely crystalline hafnia", "design": {"dopant": "Tc", "codopant": "Sr", "share": 75}, "added_cations_1e14_per_cm2": {"Sr": 5.44, "Tc": 1.81}, "method": "Learned potentials made this structure. NEP89 quenched the two films, and PET-MAD relaxed them, and then, with every mass set to 25 u, melted the middle of the stack at 5000 K, held it at 3200 K for 4.5 ps, cooled it to 1400 K in 9 ps and then to 100 K, and relaxed it. r²SCAN at 500 eV (PAW, Γ point, dipole correction) then relaxed it for up to 12 steps, towards 0.12 eV/Å. Atoms tagged 0 stayed where the potentials put them, and those tagged 2 moved as one body. The undoped stacks' and crystalline oxides' values were calculated beforehand in the DFT code, with the same PAW files. A threshold shift is the vacuum step of a blank, which is the same stack with a layer of HfO₂, less this stack's. In trials with Tc alone, no chain of bonds joined the silica to the hafnia in 8 of 11 cells. The shift of such a cell is that of two separate faces with the oxide between them, and not of a bonded gate stack.", "check_against_measurements": "This method missed its check: for six elements, differences between mean shifts were 0.32 V off, where 0.25 was allowed and predicting no change gives 0.44. That supports a large change's direction, and not its size. The other quantities are unchecked. Measured with Sr alone, in other stacks: the most negative of five caps of unknown dose (Kirsch et al., Applied Physics Letters, 2008), whose shifts were 0.25 to 0.6 V in size (Sivasubramani et al., VLSI Symposium 2007). No measured shift was compared for Tc.", "limits": "There is no silicon channel, gate metal or fixed charge, and the layer was put at the interface by hand. The potentials have no explicit long-range electrostatics. PET-MAD's energies favour large dipoles more than r²SCAN's do, so it probably exaggerates differences between layers. The slab's free faces can set its gap. The melt's height is fixed by an assumed volume for each oxide, which the added thickness mostly repeats.", "note": "This is one small glass. Its step scatters from glass to glass by 0.6 to 1.2 V, depending on the layer, so only the mean of many is a prediction. A state's shares are as the DFT code divides it among the atoms, and another division would give other shares.", "zero_of_the_shifts": "The blank only adds HfO₂ to HfO₂, which should shift nothing, yet its vacuum step lies 0.26 ± 0.05 V from that of the stack with no layer, for an unknown cause. So the zero of these shifts is unsure by about that much, and those from the blank were mostly more negative than the measured ones.", "threshold_shift_of_all_cells_V": {"mean": -0.883, "standard_error": 0.09, "cells": 110, "mean_from_the_stack_with_no_layer": -0.602}, "r2SCAN": {"vacuum_step_hafnia_less_silica_eV": -0.417, "slab_gap_eV": 1.623, "highest_filled_state_shares": {"O": 0.95, "Si": 0.0, "Hf": 0.05, "Sr": 0.0, "Tc": 0.0}, "lowest_empty_state_shares": {"O": 0.5, "Si": 0.0, "Hf": 0.01, "Sr": 0.01, "Tc": 0.48}, "threshold_shift_V": -1.084, "largest_force_left_eV_per_angstrom": 0.106, "dopants": {"Sr": {"effective_coordination_number": 5.51, "oxygen_bond_angstrom": 2.56, "share_of_its_oxygens_on_Si": 0.27, "share_of_its_oxygens_on_Hf": 0.6}, "Tc": {"effective_coordination_number": 3.96, "oxygen_bond_angstrom": 1.735, "share_of_its_oxygens_on_Si": 0.0, "share_of_its_oxygens_on_Hf": 0.25}}, "Si_O_Si_bridges": 46, "oxygens_on_one_Si": 4, "O_O_bonds": 0}, "structure_from_the_learned_potentials": {"cell_angstrom": [10.5, 10.5, 30.0], "elements": "O Si O O O O Si O O O Si O O O Si O O Si O Si O Si O O O Si O Si Si O Si Si O O O O Si O O O O O Si O O O O O Si Si Si Si O O O O O O O O Si O O Si Si Si O O Si O Si O O Hf O Hf Hf Hf Hf O Hf O Hf Hf O O Hf O Hf O Hf O Hf O O Hf O O O Hf O Hf O O O O O O O O O O Hf O O O O O O O O O O O Hf Hf Hf O Hf O O Hf O O O O Hf O Hf O Hf O O O O Sr O O Sr O Tc O O O O Sr Sr O O O Tc O O Sr Sr", "tags": "010100001001101001000101011101000010001111011110110101011011111010010011112211221221121212112222111112212221122121222111122212211112121112222121111111111111111111111", "positions_angstrom": [[2.121, 7.28, 5.244], [6.34, 8.776, 9.946], [10.264, 1.556, 7.979], [7.254, 3.435, 14.529], [2.691, 8.242, 7.734], [8.355, 8.876, 6.799], [4.831, 10.38, 6.128], [0.05, 10.174, 6.018], [6.657, 9.105, 13.227], [6.27, 8.581, 8.367], [0.687, 0.964, 6.756], [2.505, 9.257, 11.57], [1.528, 2.567, 9.85], [10.127, 7.461, 5.615], [1.44, 7.952, 11.493], [0.096, 8.623, 8.031], [5.405, 4.219, 6.394], [5.097, 5.153, 10.131], [1.073, 3.748, 7.584], [0.381, 2.865, 8.738], [3.674, 9.359, 5.55], [9.443, 4.02, 11.164], [3.021, 3.514, 5.721], [7.2, 1.089, 13.034], [0.8, 4.905, 5.26], [6.151, 7.632, 13.666], [6.556, 5.043, 10.807], [4.138, 3.446, 12.095], [0.868, 6.426, 5.828], [4.298, 3.81, 10.511], [1.425, 3.586, 6.009], [3.498, 0.993, 8.351], [4.831, 1.484, 5.654], [4.603, 10.494, 7.72], [6.923, 10.088, 10.755], [6.742, 6.724, 6.637], [9.913, 8.779, 6.569], [4.023, 2.496, 7.953], [3.451, 0.612, 9.918], [2.788, 2.591, 12.232], [2.727, 5.554, 15.8], [9.03, 5.62, 11.226], [6.857, 8.356, 6.881], [3.947, 4.836, 13.0], [2.194, 6.783, 12.379], [9.641, 3.562, 9.595], [7.266, 7.55, 10.46], [1.055, 6.288, 7.447], [3.719, 6.329, 12.383], [7.538, 6.215, 11.302], [1.317, 7.613, 8.337], [6.392, 10.424, 12.276], [0.813, 2.128, 5.606], [0.158, 8.364, 12.315], [2.126, 0.716, 7.498], [4.762, 0.124, 12.169], [5.551, 2.895, 12.601], [6.137, 9.443, 5.885], [8.266, 3.25, 12.01], [1.384, 7.438, 9.944], [3.846, 9.955, 10.979], [0.416, 3.88, 11.839], [4.604, 7.315, 13.333], [5.452, 5.758, 7.008], [7.125, 2.748, 13.083], [3.242, 7.932, 6.216], [4.287, 6.706, 6.401], [4.287, 6.341, 10.876], [4.372, 2.923, 6.41], [5.309, 5.519, 8.614], [1.298, 2.514, 11.489], [7.172, 6.604, 12.853], [2.914, 1.532, 20.169], [6.4, 7.909, 17.262], [2.583, 3.33, 22.735], [4.333, 4.744, 23.22], [4.404, 0.446, 19.42], [8.182, 5.788, 19.094], [4.333, 9.992, 23.234], [6.087, 5.856, 22.94], [9.56, 10.431, 16.9], [9.582, 3.327, 22.739], [0.833, 4.742, 23.22], [1.231, 0.419, 19.425], [7.848, 6.237, 17.204], [2.582, 0.604, 22.938], [9.45, 8.914, 20.555], [4.332, 8.618, 24.706], [4.723, 5.699, 19.282], [7.829, 3.369, 24.693], [6.4, 3.19, 20.597], [1.325, 6.91, 17.799], [9.584, 2.076, 24.322], [2.582, 8.578, 22.75], [4.329, 3.372, 24.691], [0.834, 9.99, 23.234], [6.682, 7.182, 19.346], [2.827, 5.09, 19.263], [6.366, 4.518, 19.052], [3.132, 9.752, 16.796], [10.117, 9.684, 15.205], [7.835, 4.742, 23.224], [0.832, 6.176, 24.751], [7.677, 9.534, 21.09], [4.333, 0.933, 24.751], [6.08, 3.332, 22.736], [6.08, 8.58, 22.751], [9.348, 4.19, 18.75], [7.92, 4.726, 21.078], [0.834, 0.932, 24.752], [0.836, 3.371, 24.691], [8.632, 1.587, 16.689], [2.583, 7.323, 24.33], [4.423, 4.163, 21.004], [7.838, 6.176, 24.754], [9.583, 0.599, 22.943], [6.085, 0.605, 22.94], [0.794, 9.67, 21.045], [0.052, 6.194, 15.418], [3.792, 3.075, 15.765], [0.599, 2.198, 20.104], [9.584, 5.854, 22.936], [9.581, 8.576, 22.749], [4.333, 6.177, 24.75], [5.875, 8.52, 20.644], [7.832, 9.99, 23.236], [6.083, 2.08, 24.321], [9.878, 10.024, 18.942], [2.438, 3.522, 20.462], [8.065, 2.117, 20.693], [9.562, 7.11, 19.887], [2.584, 2.081, 24.32], [4.503, 9.926, 21.149], [2.582, 5.856, 22.935], [2.741, 9.546, 18.813], [0.843, 4.616, 21.13], [9.563, 3.349, 20.581], [7.833, 0.931, 24.756], [9.584, 7.322, 24.33], [0.833, 8.618, 24.706], [6.085, 7.325, 24.332], [5.747, 1.841, 19.312], [7.828, 8.616, 24.707], [7.838, 9.323, 16.939], [2.235, 2.936, 17.946], [6.353, 0.827, 16.821], [3.936, 0.983, 17.445], [4.384, 7.132, 20.603], [9.15, 3.84, 16.269], [4.886, 6.452, 17.45], [2.421, 2.237, 16.391], [2.652, 0.665, 15.354], [1.125, 0.603, 17.373], [4.901, 9.123, 16.35], [5.708, 9.45, 18.808], [1.193, 10.347, 13.565], [9.136, 7.897, 14.161], [0.51, 1.26, 11.965], [2.102, 8.281, 15.541], [1.039, 2.862, 15.58], [1.545, 6.72, 16.132], [6.524, 7.29, 15.168], [4.772, 8.792, 10.356], [5.33, 5.04, 15.473], [1.979, 7.237, 20.566]]}, "structure_after_r2SCAN": {"cell_angstrom": [10.5, 10.5, 30.0], "elements": "O Si O O O O Si O O O Si O O O Si O O Si O Si O Si O O O Si O Si Si O Si Si O O O O Si O O O O O Si O O O O O Si Si Si Si O O O O O O O O Si O O Si Si Si O O Si O Si O O Hf O Hf Hf Hf Hf O Hf O Hf Hf O O Hf O Hf O Hf O Hf O O Hf O O O Hf O Hf O O O O O O O O O O Hf O O O O O O O O O O O Hf Hf Hf O Hf O O Hf O O O O Hf O Hf O Hf O O O O Sr O O Sr O Tc O O O O Sr Sr O O O Tc O O Sr Sr", "tags": "010100001001101001000101011101000010001111011110110101011011111010010011112211221221121212112222111112212221122121222111122212211112121112222121111111111111111111111", "positions_angstrom": [[2.121, 7.28, 5.244], [6.386, 8.625, 9.946], [10.264, 1.556, 7.979], [7.475, 3.115, 14.517], [2.691, 8.242, 7.734], [8.355, 8.876, 6.799], [4.831, 10.38, 6.128], [0.05, 10.174, 6.018], [6.617, 8.978, 13.399], [6.27, 8.581, 8.367], [0.687, 0.964, 6.756], [2.548, 9.16, 11.561], [1.559, 2.535, 9.812], [10.127, 7.461, 5.615], [1.51, 7.829, 11.494], [0.096, 8.623, 8.031], [5.405, 4.219, 6.394], [5.241, 5.032, 10.112], [1.073, 3.748, 7.584], [0.381, 2.865, 8.738], [3.674, 9.359, 5.55], [9.517, 3.907, 11.191], [3.021, 3.514, 5.721], [7.226, 0.892, 13.059], [0.8, 4.905, 5.26], [6.266, 7.417, 13.704], [6.757, 4.862, 10.632], [4.222, 3.306, 12.069], [0.868, 6.426, 5.828], [4.423, 3.699, 10.497], [1.425, 3.586, 6.009], [3.498, 0.993, 8.351], [4.831, 1.484, 5.654], [4.603, 10.494, 7.72], [7.017, 9.843, 10.851], [6.742, 6.724, 6.637], [9.913, 8.779, 6.569], [4.023, 2.496, 7.953], [3.475, 0.534, 9.908], [2.876, 2.438, 12.158], [3.064, 4.724, 15.99], [9.134, 5.504, 11.299], [6.857, 8.356, 6.881], [3.973, 4.666, 12.99], [2.334, 6.649, 12.293], [9.662, 3.539, 9.602], [7.368, 7.368, 10.246], [1.055, 6.288, 7.447], [3.847, 6.189, 12.413], [7.641, 6.095, 11.18], [1.317, 7.613, 8.337], [6.416, 10.206, 12.325], [0.813, 2.128, 5.606], [0.227, 8.162, 12.339], [2.126, 0.716, 7.498], [4.819, 0.014, 12.139], [5.664, 2.825, 12.614], [6.137, 9.443, 5.885], [8.35, 3.061, 11.972], [1.413, 7.378, 9.926], [3.879, 9.859, 10.957], [0.483, 3.736, 11.867], [4.699, 7.106, 13.444], [5.452, 5.758, 7.008], [7.234, 2.545, 13.044], [3.242, 7.932, 6.216], [4.287, 6.706, 6.401], [4.561, 6.213, 10.974], [4.372, 2.923, 6.41], [5.309, 5.519, 8.614], [1.369, 2.384, 11.449], [7.189, 6.542, 12.66], [3.504, 0.921, 19.852], [6.855, 7.358, 17.105], [3.179, 2.699, 22.483], [4.929, 4.113, 22.969], [5.003, -0.16, 19.08], [8.744, 5.218, 18.823], [4.928, 9.36, 22.982], [6.683, 5.225, 22.689], [9.984, 9.827, 16.761], [10.178, 2.695, 22.487], [1.428, 4.11, 22.969], [1.809, -0.177, 19.192], [8.442, 5.805, 16.954], [3.178, -0.027, 22.686], [10.028, 8.31, 20.347], [4.928, 7.986, 24.454], [5.315, 5.091, 19.112], [8.425, 2.738, 24.442], [7.005, 2.571, 20.324], [1.631, 6.266, 17.779], [10.18, 1.444, 24.071], [3.178, 7.947, 22.499], [4.925, 2.741, 24.44], [1.43, 9.359, 22.982], [7.196, 6.539, 19.142], [3.418, 4.477, 19.035], [6.966, 3.915, 18.778], [3.557, 9.145, 16.507], [10.744, 8.869, 15.278], [8.431, 4.111, 22.972], [1.428, 5.545, 24.5], [8.252, 8.92, 20.846], [4.929, 0.302, 24.499], [6.676, 2.701, 22.485], [6.676, 7.948, 22.499], [9.918, 3.628, 18.47], [8.512, 4.123, 20.818], [1.429, 0.301, 24.501], [1.432, 2.739, 24.44], [9.103, 0.954, 16.22], [3.179, 6.692, 24.078], [5.031, 3.55, 20.749], [8.434, 5.545, 24.503], [10.178, -0.032, 22.691], [6.681, -0.027, 22.689], [1.388, 9.06, 20.796], [0.507, 5.493, 15.318], [4.265, 2.376, 15.35], [1.196, 1.62, 19.842], [10.18, 5.223, 22.685], [10.177, 7.944, 22.498], [4.929, 5.546, 24.498], [6.433, 7.925, 20.425], [8.427, 9.358, 22.984], [6.679, 1.449, 24.07], [10.409, 9.441, 18.731], [3.028, 2.897, 20.219], [8.686, 1.529, 20.368], [10.084, 6.519, 19.671], [3.18, 1.449, 24.068], [5.103, 9.362, 20.867], [3.178, 5.225, 22.684], [3.281, 8.944, 18.527], [1.443, 4.015, 20.877], [10.164, 2.791, 20.317], [8.429, 0.3, 24.504], [10.18, 6.691, 24.078], [1.429, 7.986, 24.454], [6.681, 6.694, 24.08], [6.298, 1.259, 19.044], [8.424, 7.985, 24.456], [8.273, 8.761, 16.544], [2.805, 2.361, 17.618], [6.758, 0.251, 16.004], [4.451, 0.376, 17.114], [4.949, 6.523, 20.429], [9.596, 3.244, 16.046], [5.368, 5.896, 17.278], [2.91, 1.591, 16.096], [3.094, -0.014, 15.035], [1.655, 0.056, 17.145], [5.352, 8.56, 16.084], [6.277, 8.806, 18.552], [1.161, 10.201, 13.538], [9.408, 7.216, 14.377], [0.565, 1.124, 11.871], [2.658, 7.427, 15.496], [1.482, 2.138, 15.284], [1.953, 5.98, 16.148], [6.863, 6.779, 15.028], [4.813, 8.68, 10.358], [5.574, 4.539, 15.307], [2.546, 6.592, 20.364]]}, "run_times": ["melt and quench of 2 cells with the learned potential PET-MAD, 64 runs (165 atoms): 2,570 to 5,866 s each on 4 vCPUs (AMD EPYC, Intel Xeon).", "r²SCAN relaxation, 127 runs (165 atoms): 171 to 1,228 s each on 16 vCPUs (AMD EPYC, Intel Xeon).", "HSE06 single point, 4 runs (165 atoms): 699 to 2,235 s each on 16 vCPUs (AMD EPYC, Intel Xeon)."]}